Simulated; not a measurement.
{"formula": "Y6Si2Te3Se", "space_group": "C2/m", "property": "relaxed structure and formation energy", "method": {"name": "r²SCAN+rVV10", "program": "dft"}, "notes": ["A learned potential took the relaxation's first steps, and DFT finished it. No distortion of lower symmetry was looked for, except any that an order of spins or orbitals brings, so the crystal may be unstable against one.", "The values with spin–orbit coupling rest on a further run, with no atom moved. All the others leave it out.", "The hull is built from a list of measured and predicted phases of these elements, in the same method. Most of those were relaxed by a learned potential and then loosely by DFT, which in a few left the potential's cell as it was.", "In our tests the cohesive energies of 22 transition metals missed by 0.4 eV per atom on average, and a compound carries its elements' errors in proportion.", "The states at the Fermi level are averaged over about 0.1 eV.", "A label such as Y1 counts that element's sites, in the structure's order.", "The formation energy is relative to hcp Y (ferromagnetic in r²SCAN+rVV10, unlike the real metal; the moments lower that metal by about 40 meV per Y atom), diamond Si, trigonal Te and trigonal Se.", "Our list of phases has no other structure of this formula, so none was compared."], "values": {"formation_energy_eV_per_atom": -1.528, "energy_above_hull_meV_per_atom": 11, "cohesive_energy_eV_per_atom": 5.35, "band_gap_eV": 0.0, "states_at_fermi_level_per_eV_per_atom": 0.35, "unenhanced_sommerfeld_coefficient_mJ_per_K2_per_mol_of_atoms": 0.81, "density_g_per_cm3": 5.42, "volume_Å3_per_atom": 26.87, "magnetic_order": "none", "formation_energy_with_spin_orbit_eV_per_atom": -1.524, "band_gap_with_spin_orbit_eV": 0.0, "states_at_fermi_level_with_spin_orbit_per_eV_per_atom": 0.35, "dimensions_of_bonding": 3, "is_polar": false, "nearest_neighbours_Å": {"Y–Si": 2.79, "Y–Se": 2.93, "Y–Te": 3.08}, "neighbours": {"Y1": "2 Si at 2.84 Å, 1 Se at 2.97 Å and 3 Te (1 at 3.11 and 2 at 3.13 Å)", "Y2": "3 Si (1 at 2.87 and 2 at 2.88 Å) and 3 Te (1 at 3.13 and 2 at 3.16 Å)", "Y3": "1 Si at 2.79 Å, 2 Se at 2.93 Å and 3 Te (2 at 3.08 and 1 at 3.14 Å)", "Si": "6 Y at 2.79 to 2.88 Å [octahedron, angles 85 to 95°]", "Te1": "6 Y (4 at 3.08 and 2 at 3.13 Å) [TeY₆ octahedron, angles 83 to 97°]", "Te2": "6 Y at 3.11 to 3.16 Å [TeY₆ octahedron, angles 82 to 96°]", "Se": "6 Y (4 at 2.93 and 2 at 2.97 Å) [SeY₆ octahedron, angles 84 to 96°]"}, "shortest_distances_of_other_pairs_Å": {"Y–Y": 3.88}, "lowest_mixture_of_other_formulas": [{"formula": "Y3SiTe2", "space_group": "Fddd", "share_of_atoms": 0.75, "formation_energy_eV_per_atom": -1.46, "structure_is_by_analogy": true}, {"formula": "Y3SiSe2", "space_group": "Immm", "share_of_atoms": 0.25, "formation_energy_eV_per_atom": -1.775, "structure_is_by_analogy": true}], "energy_above_that_mixture_meV_per_atom": 11}, "structure": {"cell": {"a": 18.576, "b": 4.195, "c": 8.553, "beta": 104.64}, "sites": [["Y", "4i", 0.1649, 0, 0.6082], ["Y", "4i", 0.1737, 0, 0.0661], ["Y", "4i", 0.4884, 0, 0.2563], ["Si", "4i", 0.3334, 0, 0.1676], ["Te", "2a", 0, 0, 0], ["Te", "4i", 0.337, 0, 0.6651], ["Se", "2c", 0, 0, 0.5]], "relaxed_in": "r²SCAN+rVV10", "before_relaxation": {"source": "a calculated one from the Alexandria database", "space_group": "C2/m", "cell": {"a": 18.679, "b": 4.209, "c": 8.603, "beta": 104.79}, "sites": [["Y", "4i", 0.165, 0, 0.6089], ["Y", "4i", 0.1738, 0, 0.065], ["Y", "4i", 0.488, 0, 0.2572], ["Si", "4i", 0.333, 0, 0.1674], ["Te", "2a", 0, 0, 0], ["Te", "4i", 0.3371, 0, 0.6657], ["Se", "2c", 0, 0, 0.5]]}}, "notes_on_the_results": {"notes": ["Through its 3 Te and 1 Se, Y1 shares edges with 5 Y, and corners with 10 Y (Y–Se/Te–Y 82 to 180°). Through its 3 Te, Y2 shares edges with 3 Y, and corners with 9 Y (Y–Te–Y 82 to 180°). Through its 3 Te and 2 Se, Y3 shares edges with 8 Y, and corners with 9 Y (Y–Se/Te–Y 83 to 180°). That count leaves out Si.", "No lower state came from starting with parallel spins."], "on_the_method": {"known_error": "On compounds with a large volume per atom in our tests, it missed measured formation enthalpies by 0.06 eV per atom and volumes by 1.7% on average. Its competing phases and elements may have used any of our builds. Put on one zero, their energies agreed within 0.13 meV per atom in nine of ten, but about one magnetic run in fifty ended in another state."}}, "run_times": {"relaxation_and_ground_state": ["The learned potential PET-MAD, first guess at the structure, which DFT may not use (12 atoms): 13 s on 4 vCPUs (AMD EPYC).", "r²SCAN+rVV10 single point (12 atoms, 36 k-points, spin-polarised): 24 s on 4 vCPUs (AMD EPYC).", "r²SCAN+rVV10 single point, 4 runs (12 atoms): from 7 s (108 k-points, light settings) to 16 s (288 k-points) on 16 vCPUs (AMD EPYC), summing to 45 s.", "r²SCAN+rVV10 relaxation (12 atoms, 135 k-points, 5 steps): 18 s on 16 vCPUs (AMD EPYC).", "r²SCAN+rVV10 single point with band energies (12 atoms, 160 k-points, bands at 225 k-points): 21 s on 16 vCPUs (AMD EPYC).", "r²SCAN+rVV10 single point with density of states (12 atoms, 80 k-points, 640-point k-mesh for the density of states): 15 s on 16 vCPUs (AMD EPYC).", "r²SCAN+rVV10+SOC single point with density of states (12 atoms, 80 k-points, 640-point k-mesh for the density of states): 56 s on 16 vCPUs (AMD EPYC).", "Together these used 44 vCPU-minutes."]}}